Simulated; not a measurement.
{"formula": "AgF3", "space_group": "Pnma", "property": "effective masses", "method": {"name": "r²SCAN without spin–orbit coupling or phonons, as the bare bands' conductivity masses, averaged over each edge's carriers at 300 K", "program": "The DFT code and BoltzTraP2 26.3.1", "known_error": "We have no test on magnets, whose masses depend strongly on the functional."}, "notes": ["A carrier's mass is the harmonic mean over directions.", "The distance to the next band is the least at one k-point, among the states within 0.1 eV of the edge.", "The moments are held in their order, which a real crystal may have lost at 300 K. Another order, even of nearly the same energy, can halve or double a heavy mass.", "Coordinates of k are in the reciprocal axes of the conventional cell.", "The remaining notes are on the crystal's structure and ground state.", "r²SCAN can choose the wrong magnetic order, or give one to a crystal that really has none."], "caution": "Some of these results are doubtful; see the notes after them.", "values": {"electron_mass_mₑ": 0.97, "electron_masses_by_direction_mₑ": {"along a": 0.86, "along b": 0.99, "along c": 1.1}, "electron_density_of_states_mass_mₑ": 4.5, "effective_density_of_conduction_states_at_300_K_per_cm3": 2.4e+20, "conduction_bottom_at": "near k = (0.37, 0, 0.36)", "distance_to_the_next_conduction_band_of_its_spin_eV": 0.0, "hole_mass_mₑ": 0.6, "hole_masses_by_direction_mₑ": {"along c": 0.44, "along a": 0.69, "along b": 0.81}, "hole_density_of_states_mass_mₑ": 3.5, "effective_density_of_valence_states_at_300_K_per_cm3": 1.7e+20, "valence_top_at": "zone-boundary point k = (0, 0.5, 0.5)", "distance_to_the_next_valence_band_of_its_spin_eV": 0.0}, "structure": {"cell": {"a": 5.692, "b": 7.921, "c": 5.509}, "sites": [["Ag", "4a", 0, 0, 0], ["F", "4c", 0.0149, 0.25, 0.0894], ["F", "8d", 0.2076, 0.0446, 0.7047]], "relaxed_in": "r²SCAN", "starting_structure": "a calculated one from the Alexandria database"}, "ground_state": {"method": "r²SCAN", "program": "dft", "energy_above_hull_meV_per_atom": 0, "magnetic_order": "antiferromagnetic"}, "notes_on_the_results": {"notes": ["The conduction band comes within 0.02 eV of its bottom at a point near k = (0, 0.27, 0) too.", "Two bands of one spin meet at the valence top, to within 5 meV.", "HSE06 puts the conduction bottom at Γ, so the electrons' masses may differ from these.", "The gap of these bands, 0.61 eV, is well under HSE06's, 2.08, so their edges may be other states than the real ones, or have other shapes.", "A check of the slopes at some points suggests that the interpolation makes the electrons about 7% too light.", "A check of the slopes at some points suggests that the interpolation makes the holes about 13% too heavy.", "The remaining notes are on the crystal's structure and ground state.", "Without a U, the gap in r²SCAN of a compound with moments on an open d shell can be several times too narrow."]}, "run_times": {"this_property": ["r²SCAN single point with band energies, 7 runs (16 atoms, 150 k-points, spin-polarised): from 11 s (bands at 1 k-point) to 40 s (bands at 320 k-points) on 16 vCPUs (AMD EPYC), summing to 3.2 min.", "BoltzTraP2, band interpolation and Boltzmann transport (16 atoms, 16 bands, 716 irreducible k-points): 38 s on 4 vCPUs (AMD EPYC).", "Together these used 53 vCPU-minutes."]}}